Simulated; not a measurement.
{"formula": "PrNi2Sn2", "space_group": "I4/mmm", "property": "relaxed structure and formation energy", "method": {"name": "r²SCAN", "program": "our DFT code", "known_error": "On compounds of trivalent lanthanides with 4f in the core in our tests, it missed measured volumes by 1.5% and five formation enthalpies by 0.1 eV per atom on average. Its competing phases and elements may have used one too. Put on one zero, their energies agreed within 0.13 meV per atom in nine of ten, but about one magnetic run in fifty ended in another state."}, "notes": ["A learned potential took the relaxation's first steps, and DFT finished it. No distortion of lower symmetry was looked for, except any that an order of spins or orbitals brings, so the crystal may be unstable against one.", "The values with spin–orbit coupling rest on a further run, with no atom moved. All the others leave it out. The coupling's change in the states at the Fermi level is from a coarse mesh of k-points, which in our tests left it up to 0.06 per eV per atom off.", "The hull is built from a list of measured and predicted phases of these elements, in the same method. Most of those were relaxed by a learned potential and then loosely by DFT, which in a few left the potential's cell as it was.", "The states at the Fermi level are averaged over about 0.1 eV.", "The formation energy is relative to double hcp Pr, ferromagnetic fcc Ni and grey Sn.", "A real form can lie above another if it is made at high pressure or temperature. DFT can also misrank two forms, as r²SCAN puts rutile above anatase, and hcp Co above bcc.", "Pr is calculated as trivalent, with its 4f electrons held in the core, so their moment and levels are left out. Its PAW file is pslibrary's, regenerated with an added f projector that was set by agreement with VASP.", "Holding 4f in the core leaves false steps in formation energy from one lanthanide to the next. The energy above the hull mostly cancels these steps. r²SCAN puts grey tin, the reference for Sn, about 0.1 eV per atom too far below white tin, the metal (against the real difference in Mehl et al., arXiv:2010.07168). So a metal's formation energy can be about 0.1 eV too high for each Sn atom, as our fit to measured intermetallics also finds, with a wide scatter. That changes its energy above the hull only where elemental Sn is a competing phase. A frozen 4f shell overstates the lanthanides' contraction. In our r²SCAN tests against measured cells, insulators' volumes were typically 2% too large with Pr or Nd and 1 to 2% too small with Dy to Tm, against 0.5% too large with Y, La or Lu.", "Its values with spin–orbit coupling are our DFT code's without it, plus the changes that VASP finds in r²SCAN, since our DFT code can't add it with our PAW files that hold 4f electrons in the core."], "structure": {"cell": {"a": 4.427, "c": 10.414}, "sites": [["Pr", "2a", 0, 0, 0], ["Ni", "4d", 0, 0.5, 0.25], ["Sn", "4e", 0, 0, 0.3616]], "relaxed_in": "r²SCAN", "before_relaxation": {"source": "a calculated one from the Materials Project", "space_group": "I4/mmm", "cell": {"a": 4.431, "c": 10.407}, "sites": [["Pr", "2a", 0, 0, 0], ["Ni", "4d", 0, 0.5, 0.25], ["Sn", "4e", 0, 0, 0.3618]]}}, "values": {"formation_energy_eV_per_atom": -0.503, "energy_above_hull_meV_per_atom": 45, "band_gap_eV": 0.0, "states_at_fermi_level_per_eV_per_atom": 0.68, "unenhanced_sommerfeld_coefficient_mJ_per_K2_per_mol_of_atoms": 1.6, "density_g_per_cm3": 8.07, "volume_Å3_per_atom": 20.41, "magnetic_order_without_4f_moments": "none", "formation_energy_with_spin_orbit_eV_per_atom": -0.501, "band_gap_with_spin_orbit_eV": 0.0, "states_at_fermi_level_with_spin_orbit_per_eV_per_atom": 0.68, "dimensions_of_bonding": 3, "is_polar": false, "nearest_neighbours_Å": {"Ni–Sn": 2.5, "Pr–Ni": 3.42}, "neighbours": {"Pr": "8 Ni at 3.42 Å and 8 Sn at 3.45 Å [2 more Sn at 3.77 Å]", "Ni": "4 Sn at 2.50 Å, 4 Ni at 3.13 Å and 4 Pr at 3.42 Å", "Sn": "4 Ni at 2.50 Å, 1 Sn at 2.88 Å and 4 Pr at 3.45 Å [1 more Pr at 3.77 Å]"}, "lowest_mixture_of_other_formulas": [{"formula": "PrNiSn2", "space_group": "Cmcm", "share_of_atoms": 0.533, "formation_energy_eV_per_atom": -0.65, "structure_is_by_analogy": true}, {"formula": "PrNi4Sn2", "space_group": "I4/mcm", "share_of_atoms": 0.467, "formation_energy_eV_per_atom": -0.383, "structure_is_from": "the Materials Project"}], "energy_above_that_mixture_meV_per_atom": 22}, "notes_on_the_results": {"notes": ["The crystal lies 45 meV per atom above another structure of this formula, one built by analogy with a form of NdNi₂Sn₂, in space group P4/nmm. That structure has a formation energy of −0.549 eV per atom and 19.9 Å³ per atom, and is listed with 10 atoms in its primitive cell. On its own mesh of k-points, that structure's gap is zero in r²SCAN.", "The relaxed crystal is itself among the listed phases, one from the Materials Project, and the Materials Project or the COD lists a sample in its space group.", "No lower state came from starting with parallel or opposed spins."]}, "run_times": {"relaxation_and_ground_state": ["The learned potential PET-OMat, first guess at the structure, which DFT may not use (5 atoms): 12 s on 4 vCPUs (AMD EPYC).", "Our DFT code, r²SCAN single point, 13 runs: from 7 s (5 atoms, 75 k-points, spin-polarised) to 29 s (10 atoms, 216 k-points, spin-polarised, light settings) on 4 vCPUs (AMD EPYC), summing to 3.0 min.", "Our DFT code, r²SCAN relaxation, 2 runs (5 atoms, 5 steps): 13 s (400 k-points) and 21 s (864 k-points) on 4 vCPUs (AMD EPYC).", "Our DFT code, r²SCAN single point with band energies (5 atoms, 512 k-points, bands at 199 k-points): 17 s on 4 vCPUs (AMD EPYC)."]}}